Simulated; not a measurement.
{"formula": "CrPO4", "space_group": "Cmcm", "property": "phonon spectrum", "method": {"name": "harmonic phonons by finite displacements in r²SCAN+U", "program": "The DFT code for the forces and phonopy 4.13 for the interpolation, with our own scripts for the force constants and sums", "known_error": "In our tests of r²SCAN on magnetic insulators, mostly with a U, the highest optical frequency at Γ, without any longitudinal shift, was typically 1% from the measured one and at worst 35% (17 crystals), and the entropy, which lacks the spins' part, up to 22% too low (4)."}, "notes": ["The force constants are from frozen waves at 12 distinct wavevectors, on a superlattice that is at least 12 Å across.", "The LO–TO splitting is from Born charges and ε∞ found by perturbation theory with PBEsol+U, on the crystal as relaxed in PBEsol+U, with a U of 2.8 eV on Cr, so the longitudinal modes and the highest frequency are less sure than the rest.", "The sums over the modes are given whether or not the crystal survives to each temperature, and leave out anharmonicity, thermal expansion and the spins' part.", "An instability between the calculated wavevectors could be missed, as could a weak one to a uniform strain.", "The Debye temperature is that of a Debye spectrum with the same mean frequency, and can lie far from the usual one, which rests on the sound waves.", "The dispersion's lines are in the reciprocal axes of the conventional cell, and run from Γ up to the wave that doubles the primitive cell. A point with * is interpolated, which is least sure for the lowest branches, and can make a real mode imaginary. At ζ = 0 the longitudinal modes have their shift for that direction.", "Wavevectors q are in the reciprocal axes of the conventional cell. After ≡ comes the shortest equivalent one.", "The remaining notes are on the crystal's structure and ground state.", "In our tests on oxides, the gap in r²SCAN with a U missed measured ones by 0.5 eV on average, and was about as often too wide as too narrow.", "r²SCAN+U can choose the wrong magnetic order, or give one to a crystal that really has none."], "structure": {"cell": {"a": 5.184, "b": 7.79, "c": 6.134}, "sites": [["Cr", "4a", 0, 0, 0], ["P", "4c", 0, 0.3496, 0.25], ["O", "8f", 0, 0.2459, 0.0429], ["O", "8g", 0.2454, 0.4697, 0.25]], "relaxed_in": "r²SCAN+U (U = 1 eV on Cr)", "starting_structure": "a calculated one from the Materials Project"}, "values": {"has_imaginary_modes": false, "highest_frequency_cm-1": 1204, "optical_frequencies_at_gamma_cm-1": [199, 217, 237, 238, 249, 257, 287, 304, 308, 353, 372, 378, 433, 442, 457, 463, 479, 504, 515, 547, 549, 551, 554, 660, 682, 858, 883, 907, 933, 1068, 1080, 1118, 1201], "frequencies_at_zone_boundary_cm-1": {"q = (1/2, 1/2, 0)": [131, 147, 180, 187, 216, 252, 257, 269, 286, 298, 312, 318, 340, 343, 351, 403, 407, 421, 478, 492, 501, 537, 540, 543, 556, 593, 645, 699, 884, 907, 911, 990, 1071, 1132, 1141, 1180], "q = (0, 0, 1/2)": [138, 138, 141, 141, 159, 159, 232, 232, 310, 310, 317, 317, 369, 369, 371, 371, 474, 474, 489, 489, 510, 510, 546, 546, 550, 550, 695, 695, 871, 871, 919, 919, 1074, 1074, 1203, 1203], "q = (1, 0, 0) ≡ (0, 1, 0)": [139, 143, 207, 215, 218, 223, 231, 241, 250, 279, 286, 322, 324, 350, 366, 379, 384, 441, 479, 484, 502, 519, 539, 577, 578, 584, 684, 692, 864, 890, 943, 950, 1068, 1140, 1172, 1176], "q = (1, 0, 1/2) ≡ (0, 1, 1/2)": [148, 148, 196, 196, 228, 228, 242, 242, 261, 261, 323, 323, 326, 326, 357, 357, 416, 416, 491, 491, 521, 521, 551, 551, 572, 572, 691, 691, 877, 877, 944, 944, 1101, 1101, 1171, 1171], "q = (1/2, 1/2, 1/2)": [160, 160, 177, 177, 235, 235, 271, 271, 302, 302, 310, 310, 336, 336, 356, 356, 424, 424, 488, 488, 519, 519, 549, 549, 561, 561, 679, 679, 903, 903, 939, 939, 1074, 1074, 1181, 1181]}, "dispersion_cm-1": {"(ζ, 0, 0)": {"ζ = 0": [0, 0, 0, 199, 217, 238, 244, 249, 257, 287, 304, 308, 353, 378, 433, 435, 442, 457, 463, 479, 504, 515, 549, 550, 551, 554, 660, 682, 883, 907, 933, 1046, 1068, 1080, 1118, 1201], "ζ = 1/2*": [144, 144, 169, 214, 230, 237, 253, 255, 292, 304, 316, 331, 334, 340, 362, 377, 389, 436, 468, 502, 506, 538, 543, 545, 566, 584, 670, 676, 883, 899, 920, 1010, 1066, 1128, 1130, 1185], "ζ = 1": [139, 143, 207, 215, 218, 223, 231, 241, 250, 279, 286, 322, 324, 350, 366, 379, 384, 441, 479, 484, 502, 519, 539, 577, 578, 584, 684, 692, 864, 890, 943, 950, 1068, 1140, 1172, 1176]}, "(0, ζ, 0)": {"ζ = 0": [0, 0, 0, 199, 217, 237, 238, 249, 257, 287, 304, 308, 361, 372, 378, 439, 442, 457, 463, 479, 504, 542, 547, 549, 554, 601, 660, 682, 858, 883, 933, 934, 1080, 1118, 1188, 1201], "ζ = 1/2*": [96, 101, 147, 198, 223, 231, 232, 239, 265, 271, 297, 320, 356, 371, 373, 378, 412, 452, 482, 492, 512, 520, 528, 567, 571, 597, 652, 704, 863, 885, 935, 948, 1073, 1130, 1185, 1186], "ζ = 1": [139, 143, 207, 215, 218, 223, 231, 241, 250, 279, 286, 322, 324, 350, 366, 379, 384, 441, 479, 484, 502, 519, 539, 577, 578, 584, 684, 692, 864, 890, 943, 950, 1068, 1140, 1172, 1176]}, "(0, 0, ζ)": {"ζ = 0": [0, 0, 0, 199, 217, 237, 238, 249, 257, 304, 308, 308, 353, 372, 378, 433, 442, 463, 479, 504, 511, 515, 547, 549, 551, 554, 682, 698, 858, 883, 907, 933, 1068, 1080, 1195, 1201], "ζ = 1/4*": [71, 71, 90, 192, 193, 204, 235, 236, 282, 296, 335, 338, 338, 351, 383, 402, 466, 468, 482, 500, 511, 512, 546, 548, 550, 553, 687, 698, 862, 880, 910, 928, 1070, 1078, 1198, 1203], "ζ = 1/2": [138, 138, 141, 141, 159, 159, 232, 232, 310, 310, 317, 317, 369, 369, 371, 371, 474, 474, 489, 489, 510, 510, 546, 546, 550, 550, 695, 695, 871, 871, 919, 919, 1074, 1074, 1203, 1203]}}, "density_of_states": {"bin_width_cm-1": 100, "percent_of_modes": [1, 11, 16, 17, 11, 17, 5, 0, 4, 7, 4, 7, 0]}, "mean_frequency_cm-1": 524, "mean_frequency_by_element_cm-1": {"Cr": 309, "P": 644, "O": 547}, "debye_temperature_of_the_mean_frequency_K": 1005, "widest_gap_cm-1": 152, "branch_groups": [{"branches": 26, "range_cm-1": [0, 601], "kinetic_energy_percent": {"O": 65, "Cr": 22, "P": 13}}, {"branches": 2, "range_cm-1": [645, 706], "kinetic_energy_percent": {"O": 76, "P": 17}}, {"branches": 4, "range_cm-1": [858, 1046], "kinetic_energy_percent": {"O": 74, "P": 25}}, {"branches": 4, "range_cm-1": [1066, 1204], "kinetic_energy_percent": {"O": 66, "P": 33}}], "zero_point_energy_meV_per_atom": 97.4, "vibrational_free_energy_meV_per_atom": {"50 K": 97, "100 K": 97, "200 K": 92, "298 K": 82, "600 K": 21, "1000 K": -111}, "vibrational_entropy_J_per_K_mol_atoms": {"50 K": 0.3, "100 K": 1.9, "200 K": 7.2, "298 K": 12.6, "600 K": 25.7, "1000 K": 37.2}, "isochoric_heat_capacity_J_per_K_mol_atoms": {"50 K": 0.9, "100 K": 4.4, "200 K": 11.2, "298 K": 15.5, "600 K": 21.4, "1000 K": 23.5}, "isochoric_specific_heat_at_298_K_J_per_g_K": 0.635, "mean_on_site_force_constant_N_per_m": {"Cr": 353, "P": 990, "O": 366}, "rms_displacement_along_one_axis_at_298_K_Å": {"Cr": 0.057, "P": 0.055, "O": 0.071}, "rms_displacement_along_one_axis_at_0_K_Å": {"Cr": 0.036, "P": 0.037, "O": 0.052}, "rms_displacement_by_axis_at_298_K_Å": {"Cr": {"a": 0.057, "b": 0.058, "c": 0.056}, "P": {"a": 0.051, "b": 0.054, "c": 0.061}, "O": {"a": 0.071, "b": 0.071, "c": 0.071}}}, "ground_state": {"method": "r²SCAN+U", "program": "dft", "energy_above_hull_meV_per_atom": 0, "magnetic_order": "antiferromagnetic"}, "notes_on_the_results": {"notes": ["The optical frequencies at Γ are without the shift of the longitudinal modes, which takes none above the highest.", "The zone's boundary is listed only where a wave doubles the cell. The softest mode there has 42% of its kinetic energy on O, 39% on Cr and 19% on P, and moves the atoms mostly along b. O moves furthest.", "The forces are those of its calculated antiferromagnetic order at 0 K."]}, "run_times": {"this_property": ["r²SCAN+U single point (12 atoms, 192 k-points, spin-polarised): 22 s on 4 vCPUs (AMD EPYC).", "r²SCAN+U single point, 33 runs (spin-polarised): from 11 s (12 atoms, 192 k-points) to 45 s (24 atoms, 96 k-points) on 16 vCPUs (AMD EPYC), summing to 13 min.", "r²SCAN+U single point, 69 runs (spin-polarised): from 22 s (24 atoms, 96 k-points) to 2.6 min (72 atoms, 32 k-points) on 16 vCPUs, summing to 81 min.", "PBEsol+U single point, 2 runs (12 atoms, spin-polarised): 7 s (72 k-points) and 15 s (320 k-points) on 4 vCPUs (AMD EPYC).", "PBEsol+U relaxation (12 atoms, 72 k-points, spin-polarised, 6 steps): 15 s on 4 vCPUs (AMD EPYC).", "PBEsol+U single point with band energies, 3 runs (12 atoms, 320 k-points, spin-polarised): from 8 s (bands at 45 k-points) to 14 s (bands at 162 k-points) on 16 vCPUs (AMD EPYC), summing to 31 s.", "PBEsol+U DFPT permittivity and Born charges with their ground state (12 atoms, 144 k-points, spin-polarised): 2.1 min on 16 vCPUs (AMD EPYC).", "phonopy, phonon spectrum and thermal properties from given force constants (12 atoms): 3 s on 4 vCPUs (AMD EPYC).", "phonopy, phonon density of states from given force constants (12 atoms): 2 s on 4 vCPUs (AMD EPYC).", "phonopy, phonon dispersion from given force constants (12 atoms): 2 s on 4 vCPUs (AMD EPYC).", "Together these used 26 vCPU-hours."]}}